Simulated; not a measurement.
{"formula": "CsKPtBi2", "space_group": "Pmma", "property": "refractive index and optical absorption", "method": {"name": "r²SCAN with spin–orbit coupling, by independent particles, with the shift that would give HSE06's gap without the coupling, and without excitons, local fields or phonons", "program": "dft", "known_error": "In our tests it missed 15 measured gaps of compounds of Tl, Pb or Bi by 0.4 eV on average, mostly too low, and eight refractive indices were 4% too high."}, "notes": ["Each transition is smeared by 0.1 eV, which limits how well an onset is placed.", "The onsets share the error of HSE06's gap. In our tests on nine compounds of Pd, Pt or Ir without moments, none an oxide, fluoride or chloride, HSE06 missed the measured gap by 0.3 eV on average, either way.", "The remaining notes are on the crystal's structure and ground state.", "The ground state's two gaps alone don't show whether spin–orbit coupling has inverted the bands.", "Without spin–orbit coupling, the gap in r²SCAN+rVV10 of a compound of Pb, Bi or Po can be far wider than the real one, as it is in PbTe and Bi₂Te₃."], "caution": "Some of these results are doubtful; see the notes after them.", "values": {"refractive_index_at_long_wavelengths": 3.75, "electronic_permittivity": 14.1, "refractive_index_at_589_nm": 2.89, "refractive_index_at_589_nm_by_polarisation": {"along a": 3.14, "along b": 2.53, "along c": 2.99}, "birefringence_at_long_wavelengths": 1.295, "birefringence_at_589_nm": 0.61, "abbe_number": null, "onset_of_direct_absorption_at_1_per_μm_eV": 0.61, "onset_above_band_gap_eV": 0.04, "onset_of_direct_absorption_at_10_per_μm_eV": 0.88, "direct_absorption_at_589_nm_per_μm": 28, "efficiency_of_an_ideal_solar_cell_0.5_μm_thick_by_direct_absorption_percent": 17.0}, "structure": {"cell": {"a": 6.884, "b": 7.175, "c": 7.474}, "sites": [["Cs", "2e", 0.25, 0, 0.2421], ["K", "2f", 0.25, 0.5, 0.3497], ["Pt", "2b", 0, 0.5, 0], ["Bi", "4k", 0.25, 0.2896, 0.797]], "relaxed_in": "r²SCAN+rVV10", "starting_structure": "a calculated one from the Alexandria database"}, "ground_state": {"method": "r²SCAN+rVV10", "program": "dft", "energy_above_hull_meV_per_atom": 7, "magnetic_order": "none"}, "notes_on_the_results": {"notes": ["Every transition is moved up by 0.27 eV, which without the coupling would make the least direct gap 0.46 eV, as in HSE06. The coupling widens r²SCAN's least direct gap by 0.15 eV, to 0.34 eV, which the shift makes 0.61 eV. It widens r²SCAN's band gap by 0.12 eV, and the same change turns the 0.45 eV in HSE06 into 0.57 eV.", "Some polarisation reaches 1 per μm at 0.61 eV, and at 0.81 eV all of them do, a spread of 0.20 eV. By axis, it is first reached at 0.70 eV along a, 0.61 eV along b and 0.81 eV along c.", "Up to 8 eV, the mean ε₂, smoothed by 0.1 eV, has peaks of 11 at 1.1 eV, 11 at 1.6 eV and 10 at 2.9 eV.", "Light of 589 nm lies above the direct gap, so the index there is the real part of a complex one, which we haven't tested and which can change fast with the wavelength. The mean index rises by 0.1132 from 656 to 486 nm, for an Abbe number of 16.7, which doesn't count, since the crystal absorbs at or near those wavelengths.", "Sunlight (AM1.5G) offers 64.0 mA/cm² above the band gap of 0.57 eV, of which a film 500 nm thick on a mirror, with no reflection at its front, absorbs 61.5. With only the radiative loss of a perfect absorber with that gap, a film's efficiency would be 17.0%.", "Without the coupling, by the same functional and shift, absorption would reach 1 per μm at 0.53 eV, which is 0.08 eV above its band gap of 0.45 eV; the spread between polarisations would be 0.75 eV; at 589 nm the absorption would be 31 per μm and the index 2.79; a film's efficiency would be 11.9%."]}, "run_times": {"this_property": ["r²SCAN single point, 2 runs (10 atoms): 13 s (36 k-points) and 26 s (120 k-points) on 4 vCPUs (Intel Xeon).", "r²SCAN single point with band energies (10 atoms, 72 k-points, bands at 93 k-points): 15 s on 16 vCPUs (Intel Xeon).", "r²SCAN single point with band energies (10 atoms, 72 k-points, bands at 20 k-points): 33 s on 4 vCPUs (Intel Xeon).", "HSE06 single point with band energies, 2 runs (10 atoms, 54 k-points): 48 s (bands at 4 k-points) and 49 s (bands at 10 k-points) on 16 vCPUs (Intel Xeon).", "r²SCAN+SOC single point with band energies (10 atoms, 48 k-points, with a search for the band edges over many further k-points): 17 s on 16 vCPUs (Intel Xeon).", "r²SCAN+SOC ground state and band symmetries (10 atoms, 4×4×4 k-mesh): 2.0 min on 16 vCPUs (Intel Xeon).", "r²SCAN+SOC single point with independent-particle optics (10 atoms, 216 k-points, 1,728-point k-mesh for the optics, 278 bands): 22 min on 16 vCPUs (Intel Xeon).", "r²SCAN single point with independent-particle optics (10 atoms, 216 k-points, 1,728-point k-mesh for the optics, 139 bands): 1.8 min on 16 vCPUs (Intel Xeon).", "r²SCAN single point with independent-particle optics (10 atoms, 96 k-points, 48-point k-mesh for the optics, 139 bands, k·p interpolation between the k-points): 2.3 min on 4 vCPUs (Intel Xeon).", "Together these used 7.6 vCPU-hours."]}}